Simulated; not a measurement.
{"formula": "Mg3MnPd4", "space_group": "P4/mmm", "property": "relaxed structure and formation energy", "method": {"name": "r²SCAN", "program": "dft", "known_error": "On magnetic metals in our tests, it missed measured formation enthalpies by 0.08 eV per atom and volumes by 2% on average. Its competing phases and elements may have used any of our builds. Put on one zero, their energies agreed within 0.13 meV per atom in nine of ten, but about one magnetic run in fifty ended in another state."}, "notes": ["A learned potential took the relaxation's first steps, and DFT finished it. No distortion of lower symmetry was looked for, except any that an order of spins or orbitals brings, so the crystal may be unstable against one.", "The hull is built from a list of measured and predicted phases of these elements, in the same method. Most of those were relaxed by a learned potential and then loosely by DFT, which in a few left the potential's cell as it was.", "In our tests the cohesive energies of 22 transition metals missed by 0.4 eV per atom on average, and a compound carries its elements' errors in proportion.", "The states at the Fermi level are averaged over about 0.1 eV.", "A label such as Mg1 counts that element's sites, in the structure's order.", "The formation energy is relative to hcp Mg, antiferromagnetic δ-Mn (lower in r²SCAN than its usual form) and fcc Pd (ferromagnetic in r²SCAN, unlike the real metal; the moments lower that metal by about 10 meV per Pd atom).", "Our list of phases has no other structure of this formula, so none was compared.", "r²SCAN can give a metal moments that are too large, or that the real one lacks, and can choose the wrong order."], "values": {"formation_energy_eV_per_atom": -0.658, "energy_above_hull_meV_per_atom": 17, "cohesive_energy_eV_per_atom": 3.75, "band_gap_eV": 0.0, "states_at_fermi_level_per_eV_per_atom": 0.27, "unenhanced_sommerfeld_coefficient_mJ_per_K2_per_mol_of_atoms": 0.65, "density_g_per_cm3": 7.41, "volume_Å3_per_atom": 15.5, "magnetic_order": "antiferromagnetic", "kind_of_order_is_decided_in_this_method": true, "net_moment_μB_per_formula_unit": 0.0, "dimensions_of_bonding": 3, "is_polar": false, "nearest_neighbours_Å": {"Mg–Pd": 2.71, "Mn–Pd": 2.71}, "neighbours": {"Mg1": "8 Pd at 2.74 Å and 4 Mg at 3.03 Å", "Mg2": "8 Pd at 2.71 Å and 4 Mn at 3.03 Å", "Mg3": "8 Pd at 2.74 Å and 4 Mg at 3.03 Å", "Mn": "8 Pd at 2.71 Å and 4 Mg at 3.03 Å", "Pd": "6 Mg (2 at 2.71 and 4 at 2.74 Å), 2 Mn at 2.71 Å and 4 Pd at 3.03 Å"}, "lowest_mixture_of_other_formulas": [{"formula": "MgPd", "space_group": "Pm-3m", "share_of_atoms": 0.75, "formation_energy_eV_per_atom": -0.717, "structure_is_from": "the Materials Project"}, {"formula": "MnPd", "space_group": "P4/mmm", "share_of_atoms": 0.25, "formation_energy_eV_per_atom": -0.544, "structure_is_from": "the Materials Project"}], "energy_above_that_mixture_meV_per_atom": 17}, "structure": {"cell": {"a": 4.279, "c": 6.772}, "sites": [["Mg", "1a", 0, 0, 0], ["Mg", "1b", 0, 0, 0.5], ["Mg", "1c", 0.5, 0.5, 0], ["Mn", "1d", 0.5, 0.5, 0.5], ["Pd", "4i", 0, 0.5, 0.2535]], "relaxed_in": "r²SCAN", "before_relaxation": {"source": "a calculated one from the Alexandria database", "space_group": "P4/mmm", "cell": {"a": 4.425, "c": 6.463}, "sites": [["Mg", "1a", 0, 0, 0], ["Mg", "1b", 0, 0, 0.5], ["Mg", "1c", 0.5, 0.5, 0], ["Mn", "1d", 0.5, 0.5, 0.5], ["Pd", "4i", 0, 0.5, 0.2541]]}}, "notes_on_the_results": {"notes": ["Its electrons could fill whole bands, but these overlap the next by at least 0.97 eV."]}, "run_times": {"relaxation_and_ground_state": ["The learned potential PET-OMat, first guess at the structure, which DFT may not use (8 atoms): 12 s on 4 vCPUs (AMD EPYC).", "r²SCAN single point, 9 runs (spin-polarised): from 7 s (8 atoms, 72 k-points) to 30 s (8 atoms, 768 k-points) on 4 vCPUs (AMD EPYC), summing to 2.6 min.", "r²SCAN single point, 7 runs (spin-polarised): from 9 s (16 atoms, 200 k-points, light settings) to 33 s (32 atoms, 128 k-points, light settings) on 16 vCPUs (AMD EPYC), summing to 2.0 min.", "r²SCAN relaxation, 2 runs (spin-polarised): 10 s (8 atoms, 294 k-points, 6 steps) and 39 s (16 atoms, 384 k-points, 5 steps) on 16 vCPUs (AMD EPYC).", "r²SCAN single point with band energies (16 atoms, 384 k-points, bands at 163 k-points, spin-polarised): 52 s on 16 vCPUs (AMD EPYC).", "Together these used 70 vCPU-minutes."]}}